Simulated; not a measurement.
{"formula": "PtAsSe", "space_group": "P2_13", "property": "optical response and colour of a metal", "method": {"name": "r²SCAN", "program": "dft", "known_error": "In our tests on 21 metals, its reflectance near 633 nm missed the measured one by 4 percentage points in the median, but by 19 to 28 in copper, TiN and AuAl₂, and in an earlier test by 38 in VN."}, "notes": ["The spectrum is that of independent particles, without local fields or spin–orbit coupling. The free electrons' damping isn't calculated, but taken as 0.1 eV. The transitions between bands are smeared by 0.1 eV, and their lifetimes, which would smooth peaks and dips, are left out.", "A reflectance is a flat surface's at normal incidence, and the colour is that of its mirror reflection in daylight. They and ε are means over polarisations. The film is free-standing and has that mean ε, and the sunlight is AM1.5G. The sphere is far smaller than the wavelength, and a value for a range is a mean over photon energy. The dip is the lowest clear local minimum from 390 to 750 nm, and its place is only rough.", "The lowest plasmon is taken as the first energy at which ε₁ rises through zero with an ε₂ under 2, or under 5 if that zero is sharp. The strongest peak of energy loss can lie far higher. Over 8 eV ε₁ often grazes zero, so the plasmon can be many eV wide, and another zero could have counted. Its energy hasn't been tested against measurement."], "values": {"unscreened_plasma_energy_of_free_electrons_eV": 3.98, "lowest_plasmon_eV": 20.56, "interband_onset_eV": null, "reflectance_percent": {"450 nm": 46, "550 nm": 43, "633 nm": 35, "650 nm": 35}, "permittivity_at_633_nm": {"ε1": 9.1, "ε2": 9.2}, "dip_in_reflectance": {"wavelength_nm": 720, "reflectance_percent": 32}, "interband_ε2": {"0.5 eV": 74, "0.75 eV": 31, "1 eV": 12, "1.25 eV": 12, "1.5 eV": 10, "2 eV": 9.3, "3 eV": 15, "5 eV": 9.8}, "colour_CIELAB": {"L*": 71, "a*": -4, "b*": -4, "C*": 6}, "sunlight_absorbed_by_an_opaque_piece_percent": 51, "daylight_through_a_10_nm_film_percent": 31, "absorption_of_a_small_sphere_in_water_um2_per_um3": {"400 to 700 nm": 11, "700 to 1350 nm": 10}, "mean_interband_ε2_from_800_to_2500_nm": 23}, "structure": {"cell": {"a": 6.14}, "sites": [["Pt", "4a", 0.0095, 0.0095, 0.0095], ["As", "4a", 0.6169, 0.6169, 0.6169], ["Se", "4a", 0.3847, 0.3847, 0.3847]], "relaxed_in": "r²SCAN", "starting_structure": "a calculated one from the Alexandria database"}, "ground_state": {"method": "r²SCAN", "program": "dft", "energy_above_hull_meV_per_atom": 91, "magnetic_order": "none"}, "notes_on_the_results": {"notes": ["The mean ε₁ first rises through zero at 1.46 eV, but with an ε₂ of 11 that is too damped to count as a plasmon. The lowest zero that is sharp, or has little loss, is the plasmon at 20.56 eV.", "Up to 8 eV, the mean ε₂ of the transitions between bands has a local peak of 16 at 3.2 eV. It is already over 1 at 0.3 eV, the lowest energy that is looked at, so no onset is given. A clear window, in which it stays under 1 just above the plasmon, is looked for only where the plasmon lies under 5 eV.", "Between 0.5 and 5 eV, a small sphere of it in water absorbs with its most prominent peak at 1.60 eV, where its cross-section for each volume is 14 μm² per μm³ and ε is 1.8 + 9.2i. By 5 eV that cross-section has risen further, to 52. The sphere's plasmon needs ε₁ near −3.5 and a small ε₂."]}, "run_times": {"this_property": ["r²SCAN single point with independent-particle optics (12 atoms, 250 k-points, 187 bands, k·p interpolation between the k-points): 1.8 min on 4 vCPUs (Intel Xeon)."]}}